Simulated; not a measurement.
{"series": "Scattering at Al3Lu(111), with about 8 annealed adsorbed atoms on each nm²", "what_changes": "the element", "about": "These values are gathered from the members' own records, and the series may have further members that aren't given here. A pair of members is compared in the methods that have both. The methods disagree on it if two put it in opposite orders, each by more than any stated margin, and it's otherwise too close to tell if one is within that margin. Signs are counted likewise. A percentage is null where the mean size is within the margin. Agreement between methods doesn't show that they're right.", "quantities": [{"quantity": "drift_lost", "methods_and_checks": ["Plane-wave PAW DFT in the DFT code gave the probabilities with which the face reflects each Bloch state at the Fermi level of a half-infinite crystal into each other one. Boltzmann's equation then gave what that costs a current along the face, with the crystal's own band velocities and one mean free path for all states. Nothing is fitted. Structures were relaxed in r²SCAN (with rVV10 under a sheet), in cells about 1 nm wide, but for steps and ordered layers. A learned potential first relaxed any defects and roughness, and annealed or melted any cover that was laid at random, which may have ordered. All methods share those structures. Faces and their endings were chosen by their geometry, and not by their energies. drift_lost is 0 for a face that keeps every electron's velocity along it, and 1 for a diffuse one, and it passes 1 where electrons are turned back. One minus it is the specularity that gives a thick film the same resistivity under Fuchs' boundary condition on this crystal's own Fermi surface. That isn't the one that the free-electron formula would fit, nor the share that keeps its wavevector. The added resistivity times the thickness is for one such face on a film that is much thicker than the mean free path, and doesn't depend on that path. Both are means over the current's directions in the face, unless one is named. A point defect's cross-section is the rise in drift_lost over the flat bare face's, times the area for each defect. The atoms are frozen. Left out are roughness on scales beyond the cell, any conduction by surface states or by a covering layer itself, collisions while an electron lingers at the face, and a thin film's own quantised bands. This method missed its lab check. The main method differed from 14 measured rises in resistivity of thin single-crystal films, of 6 elemental metals, by a factor of 1.8 on average (all too low), with a guessed roughness or cover and the other face diffuse. In the one magnet it was over fourfold too low. It differed from 12 measured effects of covering or roughening a face by a factor of 2.0 on average, and on differences between one metal's covers did hardly better than predicting none. Nearly all of those measurements are from one laboratory. No compound has a firm check. Earlier calculations of scattering at faces missed too. For adsorbates in eight small cells, a cutoff of 570 eV, a thicker slab and a denser self-consistent mesh each moved drift_lost by at most 1.5%, four times the summed k-points by at most 3% (but one bare face's by 7%), and a deeper and finer relaxation by at most 6%. Cells 1.5 times as wide moved it by at most 3% for four rough faces and by +13% for an oxidised one, and raised four lone adsorbates' cross-sections by 0 to 23%. A smearing of 0.2 eV can itself change a face's reflections. Quantum wave packets, in tight-binding models fitted to DFT, were run on wide unrelaxed films 4 to 10 nm thick, with a lifetime of 15 fs. Their rise over the bulk's resistivity was the following multiple of this model's for the same finite film: 1.07 to 1.4 for rough Cu(111) and Cu(100), 1.4 to 1.6 for rough Rh(111), 1.6 to 2.4 for rough Mo(100), 0.8 to 0.9 for flat Cu(111), 1.2 to 1.3 for flat Rh(111), and 1.6 to 1.9 for flat Mo(100). On flat Cu(100) they gave a rise of 2 to 4%, where this model gives under 0.5%."], "members": [{"member": "flat and bare", "r²SCAN": 0.641, "PBEsol": 0.623, "LAK": 0.643}, {"member": "about 8 O atoms on each nm², laid at random and annealed", "r²SCAN": 0.831, "PBEsol": 0.808, "LAK": 0.841}], "agreement": {"margin": 0.02, "all methods": {"on_each_member's_sign": {"agree": 2, "disagree": 0}, "on_each_pair's_order": {"agree": 1, "disagree": 0}}, "PBEsol against r²SCAN": {"on_each_member's_sign": {"agree": 2, "disagree": 0}, "on_each_pair's_order": {"agree": 1, "disagree": 0}, "mean_difference": -0.0205, "mean_absolute_difference_as_percent_of_the_mean_size": 2.8, "mean_absolute_difference_in_changes_between_members_as_percent_of_their_mean_size": 2.6}, "LAK against r²SCAN": {"on_each_member's_sign": {"agree": 2, "disagree": 0}, "on_each_pair's_order": {"agree": 1, "disagree": 0}, "mean_difference": 0.006, "mean_absolute_difference_as_percent_of_the_mean_size": 0.8, "mean_absolute_difference_in_changes_between_members_as_percent_of_their_mean_size": 4.2}}}]}